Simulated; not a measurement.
{"formula": "V3Pd", "space_group": "Cmmm", "property": "relaxed structure and formation energy", "method": {"name": "r²SCAN", "program": "dft", "known_error": "On magnetic metals in our tests, it missed measured formation enthalpies by 0.08 eV per atom and volumes by 2% on average. Its competing phases and elements may have used any of our builds. Put on one zero, their energies agreed within 0.13 meV per atom in nine of ten, but about one magnetic run in fifty ended in another state."}, "notes": ["A learned potential took the relaxation's first steps, and DFT finished it. No distortion of lower symmetry was looked for, except any that an order of spins or orbitals brings, so the crystal may be unstable against one.", "The hull is built from a list of measured and predicted phases of these elements, in the same method. Most of those were relaxed by a learned potential and then loosely by DFT, which in a few left the potential's cell as it was.", "In our tests the cohesive energies of 22 transition metals missed by 0.4 eV per atom on average, and a compound carries its elements' errors in proportion.", "The states at the Fermi level are averaged over about 0.1 eV.", "A label such as V1 counts that element's sites, in the structure's order.", "The formation energy is relative to bcc V and fcc Pd (ferromagnetic in r²SCAN, unlike the real metal; the moments lower that metal by about 10 meV per Pd atom)."], "caution": "Some of these results are doubtful; see the notes after them.", "values": {"formation_energy_eV_per_atom": -0.117, "energy_above_hull_meV_per_atom": 46, "cohesive_energy_eV_per_atom": 4.65, "band_gap_eV": 0.0, "states_at_fermi_level_per_eV_per_atom": 0.87, "unenhanced_sommerfeld_coefficient_mJ_per_K2_per_mol_of_atoms": 2.06, "density_g_per_cm3": 7.81, "volume_Å3_per_atom": 13.78, "magnetic_order": "antiferromagnetic", "kind_of_order_is_decided_in_this_method": false, "net_moment_μB_per_formula_unit": 0.0, "dimensions_of_bonding": 3, "is_polar": false, "nearest_neighbours_Å": {"V–V": 2.53, "V–Pd": 2.64}, "neighbours": {"V1": "14 V at 2.53 to 3.11 Å", "V2": "10 V at 2.53 to 3.11 Å and 4 Pd (2 at 2.64 and 2 at 3.03 Å)", "Pd": "8 V (4 at 2.64 and 4 at 3.03 Å) and 6 Pd (4 at 2.65 and 2 at 3.11 Å)"}, "lowest_mixture_of_other_formulas": [{"formula": "V5Pd", "space_group": "C2/m", "share_of_atoms": 0.643, "formation_energy_eV_per_atom": -0.126, "structure_is_by_analogy": true}, {"formula": "V3Pd2", "space_group": "I4/mmm", "share_of_atoms": 0.357, "formation_energy_eV_per_atom": -0.228, "structure_is_from": "OQMD"}], "energy_above_that_mixture_meV_per_atom": 46}, "measured": ["Measured on V3Pd (A15, Pm-3n): band gap 0 eV (a metal, no gap).", "Measured on V3Pd (Pm-3n): volume 13.96 Å³/atom (diffraction)."], "structure": {"cell": {"a": 3.107, "b": 4.292, "c": 8.265}, "sites": [["V", "2a", 0, 0, 0], ["V", "4l", 0, 0.5, 0.2416], ["Pd", "2d", 0, 0, 0.5]], "relaxed_in": "r²SCAN", "before_relaxation": {"source": "a guess, made by putting other elements into another crystal's structure, and relaxing or resizing it with learned potentials", "space_group": "Cmmm", "cell": {"a": 3.141, "b": 4.225, "c": 8.225}, "sites": [["V", "2a", 0, 0, 0], ["V", "4l", 0, 0.5, 0.2418], ["Pd", "2d", 0, 0, 0.5]]}}, "notes_on_the_results": {"notes": ["Another structure of this formula, a measured one (COD 1523039) in space group Pm-3n, lies 42 meV per atom below the crystal. That structure has a formation energy of −0.159 eV per atom and 13.8 Å³ per atom, and is listed with 8 atoms in its primitive cell. On its own mesh of k-points, that structure's gap is zero in r²SCAN.", "The relaxed crystal is itself among the listed phases, one built by analogy with a form of Nb₃Pd.", "The magnetic order is undecided, since the lowest states are too close to rank with confidence. Only some starts reach its moments, and DFT often gives such a metal moments that the real one lacks, so this one's may not be real.", "In its magnetic order, a distortion strains the crystal by up to 0.4%, which is averaged out in the structure that is given."]}, "run_times": {"relaxation_and_ground_state": ["The learned potential PET-OMat, first guess at the structure, which DFT may not use (4 atoms): 6 s on 4 vCPUs (AMD EPYC).", "r²SCAN single point, 24 runs: from 6 s (4 atoms, 576 k-points, light settings) to 47 s (8 atoms, 288 k-points, spin-polarised, light settings) on 4 vCPUs (Intel Xeon), summing to 8.6 min.", "r²SCAN single point, 5 runs (8 atoms, spin-polarised): from 15 s (384 k-points, light settings) to 2.0 min (2,352 k-points) on 16 vCPUs (Intel Xeon), summing to 4.8 min.", "r²SCAN relaxation, 2 runs (4 atoms, 784 k-points, 7 steps): 17 to 22 s each on 4 vCPUs (Intel Xeon).", "r²SCAN relaxation, 4 runs: from 21 s (4 atoms, 3,872 k-points, 5 steps) to 3.2 min (8 atoms, 2,352 k-points, spin-polarised, 13 steps) on 16 vCPUs, summing to 6.0 min.", "r²SCAN single point with band energies (8 atoms, 2,352 k-points, bands at 699 k-points, spin-polarised): 90 s on 16 vCPUs (Intel Xeon).", "Together these used 3.9 vCPU-hours."]}}